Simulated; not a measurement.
{"formula": "CsSnCl3", "space_group": "Pm-3m", "property": "Seebeck coefficient against doping and temperature", "of": {"carriers": "electrons"}, "method": {"name": "Boltzmann equation at a constant relaxation time, on HSE06's bands with spin–orbit coupling, as our own script fitted them to its levels and r²SCAN's", "program": "The DFT code and BoltzTraP2 26.3.1", "known_error": "In our tests on 16 doped crystals with gaps under 1 eV in r²SCAN, it missed 66 measured coefficients by 20 μV/K in the median, and nine in ten by under 70."}, "notes": ["BoltzTraP2 interpolated the bands from 52 k-points that symmetry leaves distinct, and misses further points near the edges by about 1 meV.", "Each mass is that of one parabolic band with as many electrons and the same conductivity or Seebeck coefficient.", "While one sign of carrier conducts, the coefficient depends on how the relaxation time changes with energy, and not on its length. The second set of values has scattering in proportion to the density of states, which in doped crystals missed measurements by more, nearly always falling short, and sometimes had the wrong sign.", "Doping only moves the Fermi level in the static crystal's bands, which is crude at 10²¹ per cm³. Phonon drag and polarons are left out, and whether the crystal can be so doped or so heated isn't calculated.", "The remaining notes are on the crystal's structure and ground state.", "A real form can lie above another if it is made at high pressure or temperature. DFT can also misrank two forms, as r²SCAN puts rutile above anatase, and hcp Co above bcc.", "With spin–orbit coupling a gap in r²SCAN+rVV10 is usually too narrow, so it needn't be nearer the real one than the gap without."], "caution": "Some of these results are doubtful; see the notes after them.", "structure": {"cell": {"a": 5.521}, "sites": [["Cs", "1a", 0, 0, 0], ["Sn", "1b", 0.5, 0.5, 0.5], ["Cl", "3c", 0, 0.5, 0.5]], "relaxed_in": "r²SCAN+rVV10", "starting_structure": "a calculated one from the Materials Project"}, "values": {"net_doping_per_cm3": [1e+18, 1e+19, 1e+20, 1e+21], "seebeck_coefficient_microvolt_per_K": {"300 K": [-271, -116, -51, null], "600 K": [-391, -213, -101, null], "900 K": [-470, -291, -152, null]}, "seebeck_coefficient_with_scattering_by_density_of_states_microvolt_per_K": {"300 K": [-201, -51, -13, null], "600 K": [-299, -121, -28, null], "900 K": [-342, -180, -52, null]}, "conductivity_over_relaxation_time_1e18_per_ohm_m_s": {"300 K": [0.14, 1.1, 7.4, null], "600 K": [0.11, 0.97, 7.2, null], "900 K": [0.088, 0.84, 6.9, null]}, "undoped_seebeck_coefficient_microvolt_per_K": {"600 K": 297, "900 K": 222}, "undoped_seebeck_coefficient_with_scattering_by_density_of_states_microvolt_per_K": {"600 K": 562, "900 K": 416}, "undoped_conductivity_over_relaxation_time_1e18_per_ohm_m_s": {"600 K": 0.00062, "900 K": 0.016}, "undoped_carriers_of_each_sign_per_cm3": {"600 K": 1700000000000000.0, "900 K": 5e+16}, "fermi_level_above_the_conduction_band_bottom_eV": {"300 K": [-0.01, 0.08, 0.26, null], "600 K": [-0.1, 0.04, 0.24, null], "900 K": [-0.22, -0.03, 0.21, null]}, "conductivity_mass_in_electron_masses": {"300 K": [0.21, 0.25, 0.38, null], "600 K": [0.27, 0.29, 0.39, null], "900 K": [0.32, 0.34, 0.41, null]}, "seebeck_mass_in_electron_masses": {"300 K": [0.17, 0.2, 0.37, null], "600 K": [0.23, 0.25, 0.39, null], "900 K": [0.3, 0.32, 0.45, null]}, "highest_power_factor_over_relaxation_time_1e10_W_per_m_K2_s": {"300 K": 3.3, "600 K": 15, "900 K": 35}, "doping_at_that_power_factor_per_cm3": {"300 K": 4e+20, "600 K": 5e+20, "900 K": 5e+20}, "seebeck_coefficient_at_that_power_factor_microvolt_per_K": {"300 K": -36, "600 K": -73, "900 K": -105}, "with_a_coefficient_of_at_least_100_microvolt_per_K": {"highest_power_factor_over_relaxation_time_1e10_W_per_m_K2_s": {"300 K": 1.5, "600 K": 7.3}, "doping_at_that_power_factor_per_cm3": {"300 K": 1e+19, "600 K": 1e+20}, "seebeck_coefficient_at_that_power_factor_microvolt_per_K": {"300 K": -101, "600 K": -101}}, "gap_of_these_bands_eV": 0.81}, "ground_state": {"method": "r²SCAN+rVV10", "program": "dft", "energy_above_hull_meV_per_atom": 27, "magnetic_order": "none"}, "notes_on_the_results": {"notes": ["The bands are r²SCAN's, corrected by a fit to HSE06's own levels at 44 k-points. Near the edges the fit misses a point that is left out of it by about 1 meV, on average.", "The bands have a gap of 0.81 eV, against a gap of 0.49 eV in r²SCAN with spin–orbit coupling.", "Within 0.3 eV of their bottom, the conduction bands have minima at R (one valley). Valleys with a barrier of under 15 meV between them count as one.", "The undoped values hang on the gap, and the coefficient above all on the assumption that electrons and holes have the same relaxation time. At 600 and 900 K they hold only for a perfect crystal, since a real one's defects can outnumber so few carriers. At 300 K the gap is too wide for the sums to give them.", "A null Seebeck coefficient at one doping is where the Fermi level would lie over 0.5 eV beyond the gap, which wasn't calculated.", "The highest power factor is sought among the dopings of 10¹⁷ to 10²¹ per cm³ that give the coefficient the carriers' own sign, and leave the Fermi level within 0.5 eV of the gap. At 300, 600 and 900 K it is still rising at one of those limits. At 300 and 600 K its coefficient is under 100 μV/K in size, so the carriers' own conduction of heat would leave a poor thermoelectric.", "The remaining notes are on the crystal's structure and ground state.", "The crystal lies 27 meV per atom above another structure of this formula, a measured one (COD 1527954) in space group P2_1/c.", "At its size, the gap in r²SCAN+rVV10 is typically 20 to 40% too narrow, by our tests, and can be under half the real one."]}, "run_times": {"this_property": ["r²SCAN single point, 2 runs (5 atoms): 5 s (256 k-points) and 6 s (54 k-points) on 4 vCPUs (AMD EPYC).", "r²SCAN single point with band energies, 2 runs (5 atoms, 128 k-points): 6 s (bands at 48 k-points) and 6 s (bands at 2 k-points) on 4 vCPUs (AMD EPYC).", "r²SCAN+SOC single point with band energies, 5 runs (5 atoms, 108 k-points): from 15 s (bands at 8 k-points) to 27 s (bands at 34 k-points) on 4 vCPUs (Intel Xeon), summing to 93 s.", "Gaussian-process model of a hybrid's correction to the bands, 3 runs: 2 s each on 4 vCPUs (AMD EPYC), summing to 6 s.", "HSE06+SOC single point with band energies, 2 runs (5 atoms, 54 k-points, light settings): 66 s (bands at 10 k-points) and 77 s (bands at 26 k-points) on 16 vCPUs (Intel Xeon).", "BoltzTraP2, band interpolation and Boltzmann transport (5 atoms, 4 bands, 52 irreducible k-points): 7 s on 4 vCPUs (AMD EPYC).", "BoltzTraP2, band interpolation and search for valleys (5 atoms, 4 bands, 52 irreducible k-points): 8 s on 4 vCPUs (AMD EPYC).", "Together these used 47 vCPU-minutes."]}}